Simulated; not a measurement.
{"formula": "Pd8Cu2Al", "space_group": "C2/m", "property": "optical response and colour of a metal", "method": {"name": "r²SCAN", "program": "dft", "known_error": "In our tests on 21 metals, its reflectance near 633 nm missed the measured one by 4 percentage points in the median, but by 19 to 28 in copper, TiN and AuAl₂, and in an earlier test by 38 in VN."}, "notes": ["The spectrum is that of independent particles, without local fields or spin–orbit coupling. The free electrons' damping isn't calculated, but taken as 0.1 eV. The transitions between bands are smeared by 0.1 eV, and their lifetimes, which would smooth peaks and dips, are left out.", "A reflectance is a flat surface's at normal incidence, and the colour is that of its mirror reflection in daylight. They and ε are means over polarisations. The film is free-standing and has that mean ε, and the sunlight is AM1.5G. The sphere is far smaller than the wavelength, and a value for a range is a mean over photon energy.", "The lowest plasmon is taken as the first energy at which ε₁ rises through zero with an ε₂ under 2, or under 5 if that zero is sharp."], "values": {"unscreened_plasma_energy_of_free_electrons_eV": 4.18, "least_unscreened_plasma_energy_over_polarisations_eV": 3.59, "polarisation_of_plasmon_and_onset": "in the direction in which the crystal conducts best", "lowest_plasmon_eV": null, "interband_onset_eV": null, "reflectance_percent": {"450 nm": 58, "550 nm": 62, "633 nm": 65, "650 nm": 66}, "permittivity_at_633_nm": {"ε1": -10, "ε2": 20}, "interband_ε2": {"0.5 eV": 83, "0.75 eV": 62, "1 eV": 49, "1.25 eV": 38, "1.5 eV": 29, "2 eV": 19, "3 eV": 11, "5 eV": 5.4}, "plasmonic_quality_−ε1/ε2_at_633_nm": 0.53, "colour_CIELAB": {"L*": 83, "a*": 1, "b*": 4, "C*": 4}, "sunlight_absorbed_by_an_opaque_piece_percent": 32, "daylight_through_a_10_nm_film_percent": 24, "width_of_hyperbolic_range_eV": 0.0, "absorption_of_a_small_sphere_in_water_um2_per_um3": {"400 to 700 nm": 17, "700 to 1350 nm": 3.9}, "mean_interband_ε2_from_800_to_2500_nm": 50}, "structure": {"cell": {"a": 13.664, "b": 3.911, "c": 6.103, "beta": 106.7}, "sites": [["Pd", "4i", 0.0954, 0, 0.4531], ["Pd", "4i", 0.1798, 0, 0.9157], ["Pd", "4i", 0.3596, 0, 0.8083], ["Pd", "4i", 0.4546, 0, 0.2676], ["Cu", "4i", 0.2739, 0, 0.3631], ["Al", "2a", 0, 0, 0]], "relaxed_in": "r²SCAN", "starting_structure": "a guess, made by putting other elements into a known structure and scaling its cell"}, "ground_state": {"method": "r²SCAN", "program": "dft", "energy_above_hull_meV_per_atom": 25, "magnetic_order": "none"}, "notes_on_the_results": {"notes": ["The free electrons' plasma energy is 4.18 eV (4.8 at 50° from c, 4.1 along b and 3.6 at 34° from a). The plasmon is given for light polarised in the direction in which the crystal conducts best. That polarisation's ε₁ first rises through zero at 7.13 eV, but with an ε₂ of 2.6 that is too damped to count as a plasmon. With such a loss a zero counts only if its width is under a fifth of its energy, and this one's width is 4.05 eV. That polarisation has no plasmon up to 24 eV.", "For light polarised in the direction in which the crystal conducts best, the ε₂ of the transitions between bands is already over 1 at 0.3 eV, the lowest energy that is looked at, so no onset is given.", "At 633 nm, depending on the polarisation, the reflectance runs from 63 to 68%, a contrast of 5 points.", "The absorption of a small sphere of it in water has no strong, clear peak between 0.5 and 5 eV, but rises to 88 μm² per μm³ by 5 eV. The sphere's plasmon needs ε₁ near −3.5 and a small ε₂.", "From 7.13 eV to 7.30 eV, ε₁ is negative for one polarisation and positive for another. But to count as hyperbolic it has to be larger in size than ε₂ in both, and no such range is 0.05 eV wide. Within that stretch it comes nearest at 7.19 eV, where ε is −0.11 + 2.7i along b and 0.10 + 2.6i nearly perpendicular to the ab plane."]}, "run_times": {"this_property": ["r²SCAN single point with independent-particle optics (11 atoms, 432 k-points, 183 bands, k·p interpolation between the k-points): 1.7 min on 16 vCPUs (AMD EPYC)."]}}